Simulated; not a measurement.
{"formula": "FeMoO4F", "space_group": "P4/nmm", "property": "band gap and magnetic moments under pressure", "method": {"name": "r²SCAN+U (U = 2.5 eV on Fe and 2.7 eV on Mo), from cells of slightly less and more volume with the shape and atoms relaxed, at 0 K", "program": "dft", "known_error": "In our tests of r²SCAN on nine mostly stiff crystals without moments, the gap's dE/d ln V was on average 1.0 eV from the measured one and its dE/dP 7 meV per GPa, though a soft crystal's error per GPa can be many times that, and those tests say nothing of a magnet's slopes."}, "notes": ["The remaining notes are on the crystal's structure and ground state.", "In our tests on oxides, the gap in r²SCAN with a U missed measured ones by 0.5 eV on average, and was about as often too wide as too narrow.", "r²SCAN+U can choose the wrong magnetic order, or give one to a crystal that really has none."], "caution": "Some of these results are doubtful; see the notes after them.", "values": {"gap_slope_with_pressure_meV_per_GPa": -6.9, "gap_slope_with_log_volume_eV": 0.67, "least_direct_gap_slope_with_log_volume_eV": 0.67, "log_moment_slope_with_log_volume": 0.09, "hydrostatic_bulk_modulus_GPa": 97.6}, "structure": {"origin_choice": 2, "cell": {"a": 6.872, "c": 4.021}, "sites": [["Fe", "2c", 0.25, 0.25, 0.26], ["Mo", "2a", 0.75, 0.25, 0], ["O", "8i", 0.25, 0.5373, 0.2455], ["F", "2c", 0.25, 0.25, 0.7497]], "relaxed_in": "r²SCAN+U (U = 2.5 eV on Fe and 2.7 eV on Mo)", "starting_structure": "a calculated one from the Open Quantum Materials Database"}, "ground_state": {"method": "r²SCAN+U", "program": "dft", "energy_above_hull_meV_per_atom": 10, "band_gap_eV": 2.38, "magnetic_order": "antiferromagnetic"}, "notes_on_the_results": {"notes": ["With 2% less and more volume (steps of 0.02 in ln V), and the shape and atoms relaxed, in the same magnetic order, the pressure changes by +2.06 and −1.85 GPa, which is a bulk modulus of 97.6 GPa. Each 1% of volume changes a by 0.24% and c by 0.51%.", "The r²SCAN+U gap changes by −17 meV when squeezed and by +10 meV when stretched, so dE/d ln V is 0.67 eV and dE/dP is −6.9 meV per GPa. The two sides differ, so that slope is rough.", "The gap stays direct, so the least direct gap has nearly the same slope.", "The integral of the spin density's size, which is 0.68 μB per atom, changes by −0.17% when squeezed and by +0.18% when stretched, so d ln m/d ln V is 0.09.", "A slope of under 1 eV in the volume is within the method's error, so even its sign is unsure."]}, "run_times": {"this_property": ["r²SCAN+U relaxation in a fixed cell, 8 runs (28 atoms, 96 k-points, spin-polarised): from 37 s (1 step) to 1.9 min (4 steps) on 16 vCPUs (Intel Xeon), summing to 10 min.", "r²SCAN+U single point with band energies, 3 runs (28 atoms, 96 k-points, bands at 40 k-points, spin-polarised): 14 to 69 s each on 16 vCPUs, summing to 2.0 min.", "Together these used 3.3 vCPU-hours."]}}